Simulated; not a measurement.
{"material": "amorphous La₂Si₂O₇", "defect": "Ni in place of Si", "method": "These results are calculated by density functional theory, in the hybrid HSE06 unless a key names another functional. The film is modelled by 6 periodic cells, with no surface, which were chosen from 8 for a low energy, a wide gap and few dangling bonds. First the learned potential PET-MAD-S 1.6 quenched them from the melt at about 70 K/ps, with springs to keep hot anions from pairing. r²SCAN then aged each by keeping whichever of over 100 local disturbances lowered it, and r²SCAN+rVV10 relaxed it to zero stress. Plain r²SCAN then relaxed its atoms once more. Each site is a random Si atom of a cell. The film only relaxes about the defect, and isn't melted or annealed with it, so an impurity that was there during growth may be bonded otherwise. Our plane-wave PAW DFT code relaxed each charge at fixed volume and spin, first in r²SCAN (500 eV) from distorted starts and from the neighbouring charges' structures, and then in HSE06 (450 eV) from the best of those, at Γ. Spin–orbit coupling and zero-point motion are left out. Charged cells have Kumagai and Oba's correction, and vertical levels that of Gake et al., both in our own code, with the film's dielectric constants from perturbation theory in r²SCAN, at Γ in one to three of its cells.", "known_error": "In our tests, mostly on vacancies, H and main-group guests in oxides and nitrides, a site's thermodynamic level in HSE06 moved by 0.05 eV in VASP at the same structures (root mean square), by 0.2 in a cell four times as large, and by 0.2 with 60% more starts, which moved a mean of six sites by 0.1. Most hardly moved, and a few by 1 eV or more. Those starts moved HSE06's vertical levels by 0.4 eV, and formation energies in both HSE06 and r²SCAN by 0.2, apart from two sites in Si₃N₄. Where we compared them, HSE06's gaps of such cells lay from about 1.5 eV under measured ones (SiO₂ and AlN) to about 1 over (Nb₂O₅), so whether a level near an edge is in a real film's gap isn't settled.", "check_against_measurements": "In HSE06, eleven vertical levels in amorphous oxides were 0.9 eV from measured absorption, photoemission and detrapping energies (root mean square), which misses our bar of 0.6, though an absorption also has the attraction that these leave out. The error in a change was 1.2 eV, against 2.1 for predicting none. HSE06's thermodynamic levels in two silicate glasses failed against redox potentials in melts: under 80% of pairs were in order, and changes were worse than predicting none. A melt compensates each charge and these cells don't, and the errors follow the defect's charge, by about 1 eV for each unit.", "definitions": "A level is the Fermi level at which two relaxed charges are equal in energy, whatever barrier lies between them. A vertical level keeps the atoms of its first charge, and has no attraction between electron and hole. Each method's edges are its own highest filled and lowest empty levels of the same cell with nothing added. They can be tail states, and they and the film's own traps can lie on the miscoordinated atoms that a fast quench leaves. U is the level at which a charge gains an electron less that at which it loses one. It is given only at sites where every carrier is on or beside the defect, and the spin on the Ni changes in both steps with no bond between anions made or broken, so its mean needn't be the difference of the mean levels. A carrier counts as spread if under about half of it lies in a sphere of 15 atoms' volume. So small a cell can't hold a shallow, hydrogen-like state. A state with no unpaired electron is spin-restricted. Each method has its own state of each charge, which is the lowest that it found, except that one with a spread carrier has to be 0.7 eV lower to count, and one with a carrier trapped elsewhere 0.5 eV. Charges that weren't tried can be lower, as the film itself can trap further carriers. A bond is any contact within 0.45 Å of the covalent radii's sum that no third atom bridges at over 80°. Formation energies have the Fermi level at the method's own valence edge, and exchange atoms with fcc Ni and Si. They leave out what the glass itself gained, where undoing the defect shows a gain. If the Ni held all the change, its formal valence would be the charge plus 4. An atom's spin or share is that in its Voronoi cell.", "charges_tried": ["+1", "0", "−1", "−2", "−3"], "site": "1 of 6", "place_angstrom": [7.11, 10.66, 6.96], "bonds_of_the_Si_that_was_there_in_r2scan": "O at 1.59, O at 1.62, O at 1.64, O at 1.65 Å", "the_host_cells_atoms_by_number_of_bonds_in_r2scan": {"La": {"6": 1, "7": 9, "8": 8, "9": 2}, "O": {"2": 4, "3": 41, "4": 25}, "Si": {"4": 20}}, "structure_before_relaxing_made_from_the_r2scan_host": {"lattice_angstrom": [[11.653, -0.298, -0.091], [-0.302, 11.568, 0.179], [-0.093, 0.178, 11.72]], "positions_angstrom": {"La1": [3.05, 7.36, 1.51], "La2": [6.47, 0.7, 4.07], "La3": [3.47, 11.09, 6.94], "La4": [6.36, 5.7, 11.92], "La5": [8.95, 8.42, 9.09], "La6": [4.01, 3.7, 6.88], "La7": [3.03, 3.12, 10.58], "La8": [7.84, 4.84, 3.77], "La9": [9.63, 1.43, 6.59], "La10": [5.71, 7.01, 6.27], "La11": [9.17, 8.69, 0.76], "La12": [8.57, 8.97, 4.64], "La13": [1.83, 1.69, 4.44], "La14": [5.5, 8.92, 10.52], "La15": [0.8, 5.25, 5.15], "La16": [1.0, 9.19, 10.08], "La17": [8.25, 2.03, 0.75], "La18": [0.55, 9.43, 4.1], "La19": [9.4, 4.16, 9.6], "La20": [11.39, 0.55, 10.9], "O21": [3.84, 5.47, 2.42], "O22": [8.76, 4.33, 6.16], "O23": [4.44, 1.96, 8.68], "O24": [2.73, 4.1, 4.5], "O25": [10.22, 10.45, 3.8], "O26": [8.05, 2.73, 8.0], "O27": [0.82, 5.03, 11.79], "O28": [10.61, 6.12, 10.33], "O29": [3.31, 9.56, 11.32], "O30": [4.71, 10.83, 9.09], "O31": [1.0, 10.98, 5.93], "O32": [3.72, 4.87, 9.14], "O33": [5.69, 11.17, 6.44], "O34": [7.97, -0.02, 8.05], "O35": [0.23, 3.85, 2.39], "O36": [10.78, 2.97, 7.98], "O37": [6.52, 0.99, 10.16], "O38": [7.56, 9.22, 2.39], "O39": [1.23, 7.6, 6.42], "O40": [7.45, 6.61, 2.19], "O41": [8.63, 6.14, 8.18], "O42": [8.06, 11.12, 5.7], "O43": [10.46, 9.49, 10.63], "O44": [6.14, 7.95, 4.11], "O45": [10.28, 7.98, 2.83], "O46": [1.17, 2.32, 9.37], "O47": [5.41, 7.98, 1.34], "O48": [3.39, 6.13, 6.46], "O49": [8.51, 0.49, 2.81], "O50": [10.4, 10.99, 7.6], "O51": [1.55, 3.96, 7.16], "O52": [1.65, 11.4, 3.25], "O53": [1.45, 2.31, 0.5], "O54": [10.66, 6.03, 1.2], "O55": [1.34, 11.13, 11.65], "O56": [3.66, 11.09, 1.59], "O57": [4.09, 11.18, 4.22], "O58": [7.81, 4.11, 11.17], "O59": [0.66, 1.55, 6.87], "O60": [7.17, 2.53, 5.49], "O61": [6.12, 1.41, 1.72], "O62": [10.69, 6.03, 6.61], "O63": [3.95, 0.71, 10.83], "O64": [10.16, -0.5, 1.01], "O65": [0.85, 6.93, 3.27], "O66": [4.82, 3.41, 0.33], "O67": [7.3, 9.07, 7.2], "O68": [8.18, 6.73, 5.61], "O69": [11.04, 1.25, 2.76], "O70": [9.22, 3.16, 2.77], "O71": [10.53, 2.89, 11.73], "O72": [5.28, 4.91, 4.62], "O73": [1.35, 10.97, 8.48], "O74": [6.67, 3.88, 2.0], "O75": [4.08, 6.75, 11.0], "O76": [11.21, 8.07, 8.29], "O77": [10.62, 8.46, 5.73], "O78": [5.19, 7.18, 8.74], "O79": [3.65, 8.7, 6.68], "O80": [7.6, 7.63, 10.94], "O81": [2.58, 7.3, 8.74], "O82": [3.49, 1.66, 5.88], "O83": [9.09, 1.1, 10.24], "O84": [4.41, 2.93, 3.01], "O85": [7.55, 10.25, 10.46], "O86": [6.26, 4.59, 7.09], "O87": [11.2, 2.86, 4.73], "O88": [2.76, 9.1, 3.09], "O89": [10.27, 5.47, 3.82], "O90": [0.98, 7.61, 11.83], "Si91": [9.04, 5.86, 6.67], "Si92": [5.41, 2.85, 1.72], "Si93": [0.38, 3.47, 0.78], "Si94": [0.31, 11.45, 7.35], "Si95": [5.01, 0.74, 9.56], "Si96": [6.53, 7.95, 2.53], "Si97": [10.01, -0.03, 2.56], "Si98": [7.39, 3.51, 6.77], "Si99": [7.89, 0.19, 9.69], "Si100": [11.33, 7.54, 6.81], "Si101": [3.9, 6.44, 9.42], "Si102": [0.68, 2.85, 7.93], "Si103": [2.75, 7.46, 7.09], "Si104": [-0.1, 6.41, 11.7], "Si105": [10.93, 6.48, 2.76], "Si106": [3.11, 10.69, 3.06], "Si107": [4.08, 4.46, 3.64], "Si108": [2.93, 11.05, 11.85], "Si109": [10.71, 2.8, 3.18], "Ni110": [7.11, 10.66, 6.96]}}, "gap_in_hse06_ev": 6.17, "gap_in_r2scan_ev": 4.92, "levels": [{"charges": "+1/0", "above_valence_edge_in_hse06_ev": 1.8, "below_conduction_edge_in_hse06_ev": 4.36, "above_valence_edge_in_r2scan_ev": 0.49}, {"charges": "0/−1", "above_valence_edge_in_hse06_ev": 1.17, "below_conduction_edge_in_hse06_ev": 4.99, "above_valence_edge_in_r2scan_ev": 0.94}, {"charges": "−1/−2", "above_valence_edge_in_hse06_ev": 2.34, "below_conduction_edge_in_hse06_ev": 3.83, "above_valence_edge_in_r2scan_ev": 2.04}, {"charges": "−2/−3", "above_valence_edge_in_hse06_ev": 4.68, "below_conduction_edge_in_hse06_ev": 1.48, "above_valence_edge_in_r2scan_ev": 3.74}, {"charges": "+1/−1", "above_valence_edge_in_hse06_ev": 1.49, "below_conduction_edge_in_hse06_ev": 4.68, "above_valence_edge_in_r2scan_ev": 0.71}], "vertical_levels": [{"from_charge": "+1", "to_charge": "0", "above_valence_edge_in_hse06_ev": 3.17, "below_conduction_edge_in_hse06_ev": 2.99}, {"from_charge": "0", "to_charge": "−1", "above_valence_edge_in_hse06_ev": 2.6, "below_conduction_edge_in_hse06_ev": 3.57}, {"from_charge": "−1", "to_charge": "0", "above_valence_edge_in_hse06_ev": 0.06, "below_conduction_edge_in_hse06_ev": 6.11}, {"from_charge": "−1", "to_charge": "−2", "above_valence_edge_in_hse06_ev": 3.84, "below_conduction_edge_in_hse06_ev": 2.33}, {"from_charge": "−2", "to_charge": "−1", "above_valence_edge_in_hse06_ev": 0.88, "below_conduction_edge_in_hse06_ev": 5.29}, {"from_charge": "−2", "to_charge": "−3", "above_valence_edge_in_hse06_ev": 6.3, "below_conduction_edge_in_hse06_ev": -0.14, "notes_on_hse06": ["Here it lies within the conduction band."]}, {"from_charge": "−3", "to_charge": "−2", "above_valence_edge_in_hse06_ev": 2.81, "below_conduction_edge_in_hse06_ev": 3.35}], "u_by_charge_in_hse06_ev": {"−1": 1.16, "−2": 2.35}, "states_in_hse06": [{"charge": "+1", "unpaired_electrons": 1, "carriers": "on or beside the defect", "lowest_of_the_charges_tried_at_fermi_levels": "below 1.49 eV", "formation_energy_in_r2scan_ev": 7.34, "correction_included_in_hse06_ev": 0.15, "bonds_of_the_added_Ni": "O at 1.74, O at 1.80, O at 1.81, O at 1.92 Å", "new_bonds_between_anions": ["O33–O42 at 1.44 Å"], "atoms_with_most_spin": [{"atom": "Ni110", "spin": 0.88}, {"atom": "O67", "spin": 0.11, "from_the_added_atom_angstrom": 1.7, "bonds": "Ni at 1.74, La at 2.51, La at 2.62, La at 2.77 Å"}], "other_minima": [{"uncorrected_energy_over_this_in_hse06_ev": 1.02, "unpaired_electrons": 1, "carriers": "some trapped elsewhere in the film"}, {"uncorrected_energy_over_this_in_hse06_ev": 1.33, "unpaired_electrons": 1}, {"uncorrected_energy_over_this_in_hse06_ev": 1.36, "unpaired_electrons": 3}, {"uncorrected_energy_over_this_in_hse06_ev": 1.43, "unpaired_electrons": 5}, {"uncorrected_energy_over_this_in_hse06_ev": 1.5, "unpaired_electrons": 3}], "unpaired_electrons_tried_in_either_method": [1, 3, 5], "starts": {"HSE06": 10, "r²SCAN": 23}, "largest_force_ev_per_angstrom": 0.039, "relaxed_positions_of_atoms_that_moved_over_0.15_angstrom": {"La2": [6.44, 0.84, 3.94], "La5": [9.04, 8.18, 9.2], "La11": [9.27, 8.57, 0.89], "La12": [8.48, 8.99, 4.79], "O25": [10.1, 10.54, 3.96], "O26": [8.08, 2.92, 8.11], "O27": [0.61, 5.01, 11.67], "O28": [10.46, 6.3, 10.42], "O30": [4.72, 10.94, 8.86], "O33": [6.6, 10.65, 6.01], "O34": [7.79, 0.46, 7.88], "O41": [8.72, 5.99, 8.17], "O42": [7.79, 11.23, 5.45], "O44": [6.22, 7.81, 4.1], "O49": [8.46, 0.52, 2.66], "O57": [4.21, 11.08, 4.23], "O60": [7.11, 2.46, 5.64], "O64": [10.27, -0.67, 1.13], "O67": [7.44, 8.67, 7.33], "O80": [7.54, 7.79, 11.03], "O83": [9.04, 0.94, 10.33], "O85": [7.43, 10.22, 9.61], "Si99": [7.84, 0.32, 9.51], "Ni110": [7.02, 10.31, 7.74]}}, {"charge": "0", "unpaired_electrons": 0, "carriers": "on or beside the defect", "formation_energy_in_r2scan_ev": 7.83, "bonds_of_the_added_Ni": "O at 1.72, O at 1.76, O at 1.77, O at 1.90, O at 2.12 Å", "other_minima": [{"uncorrected_energy_over_this_in_hse06_ev": 0.04, "unpaired_electrons": 2}, {"uncorrected_energy_over_this_in_hse06_ev": 0.16, "unpaired_electrons": 4}], "unpaired_electrons_tried_in_either_method": [0, 2, 4], "starts": {"HSE06": 6, "r²SCAN": 21}, "largest_force_ev_per_angstrom": 0.022, "relaxed_positions_of_atoms_that_moved_over_0.15_angstrom": {"La3": [3.42, 11.02, 6.72], "La5": [9.15, 9.1, 8.76], "La12": [8.38, 9.11, 4.75], "La13": [2.09, 1.64, 4.18], "La14": [5.64, 8.81, 10.47], "La17": [8.35, 2.17, 0.78], "La19": [9.35, 4.37, 9.48], "La20": [11.48, 0.61, 11.14], "O22": [8.67, 4.44, 6.27], "O23": [4.6, 2.13, 8.66], "O25": [10.1, 10.45, 3.94], "O27": [1.02, 5.02, 12.03], "O28": [10.89, 5.86, 10.3], "O29": [3.4, 9.51, 11.1], "O30": [5.17, 11.1, 8.57], "O31": [1.02, 11.1, 5.77], "O33": [5.57, 10.75, 5.88], "O34": [8.31, -0.11, 8.25], "O35": [0.34, 3.77, 2.58], "O37": [6.66, 1.06, 10.13], "O41": [8.63, 6.42, 8.19], "O42": [7.85, 11.29, 5.84], "O43": [10.5, 9.63, 10.56], "O50": [10.46, 10.79, 7.46], "O52": [1.46, 11.35, 2.93], "O53": [1.61, 2.31, 0.64], "O55": [1.47, 11.16, 11.39], "O56": [3.64, 11.05, 1.4], "O57": [3.77, 11.5, 4.01], "O59": [0.57, 1.52, 7.0], "O63": [4.15, 0.55, 10.54], "O64": [10.22, -0.58, 1.13], "O67": [7.23, 9.19, 7.14], "O71": [10.69, 2.87, 11.94], "O73": [1.44, 10.83, 8.28], "O80": [7.48, 7.62, 11.06], "O83": [9.2, 1.1, 10.47], "O85": [7.6, 10.28, 10.63], "O87": [11.08, 2.87, 4.84], "Si91": [8.96, 6.0, 6.69], "Si93": [0.53, 3.46, 0.96], "Si95": [5.25, 0.85, 9.34], "Si99": [8.03, 0.21, 9.84], "Si104": [0.04, 6.33, 11.73], "Si106": [2.96, 10.73, 2.84], "Si108": [3.05, 11.0, 11.61], "Ni110": [6.73, 10.89, 7.14]}}, {"charge": "−1", "unpaired_electrons": 3, "carriers": "on or beside the defect", "lowest_of_the_charges_tried_at_fermi_levels": "above 1.49 eV and below 2.34 eV", "formation_energy_in_r2scan_ev": 8.77, "correction_included_in_hse06_ev": 0.06, "bonds_of_the_added_Ni": "O at 1.75, O at 1.82, O at 1.87, O at 1.90 Å", "atoms_with_most_spin": [{"atom": "Ni110", "spin": 2.04}, {"atom": "O33", "spin": 0.33, "from_the_added_atom_angstrom": 1.7, "bonds": "Ni at 1.75, La at 2.25, La at 2.41 Å"}, {"atom": "O67", "spin": 0.23, "from_the_added_atom_angstrom": 1.8, "bonds": "Ni at 1.82, La at 2.54, La at 2.56, La at 2.68 Å"}, {"atom": "O42", "spin": 0.21, "from_the_added_atom_angstrom": 1.9, "bonds": "Ni at 1.90, La at 2.38, La at 2.42, La at 2.49 Å"}], "other_minima": [{"uncorrected_energy_over_this_in_hse06_ev": 0.06, "unpaired_electrons": 1}], "unpaired_electrons_tried_in_either_method": [1, 3], "starts": {"HSE06": 4, "r²SCAN": 28}, "largest_force_ev_per_angstrom": 0.027, "relaxed_positions_of_atoms_that_moved_over_0.15_angstrom": {"La5": [8.9, 8.68, 8.96], "La9": [9.53, 1.24, 6.69], "O26": [7.99, 2.62, 7.92], "O27": [0.97, 4.98, 11.86], "O28": [10.78, 5.91, 10.28], "O33": [5.59, 11.68, 6.46], "O34": [8.21, -0.16, 8.28], "O36": [10.72, 2.84, 8.09], "O42": [7.98, 11.19, 5.58], "O49": [8.52, 0.49, 2.66], "O50": [10.4, 10.8, 7.56], "O60": [7.23, 2.65, 5.33], "O64": [10.32, -0.6, 1.06], "O67": [7.21, 8.9, 7.08], "O83": [9.05, 1.1, 10.47], "O85": [7.47, 10.28, 10.7], "Si99": [7.89, 0.18, 9.85], "Ni110": [6.9, 10.69, 7.07]}}, {"charge": "−2", "unpaired_electrons": 2, "carriers": "on or beside the defect", "lowest_of_the_charges_tried_at_fermi_levels": "above 2.34 eV and below 4.68 eV", "formation_energy_in_r2scan_ev": 10.81, "correction_included_in_hse06_ev": 0.32, "bonds_of_the_added_Ni": "O at 1.84, O at 1.97, O at 2.00, O at 2.02 Å", "atoms_with_most_spin": [{"atom": "Ni110", "spin": 1.7}], "other_minima": [{"uncorrected_energy_over_this_in_hse06_ev": 0.09, "unpaired_electrons": 2}, {"uncorrected_energy_over_this_in_hse06_ev": 0.69, "unpaired_electrons": 0}], "unpaired_electrons_tried_in_either_method": [0, 2], "starts": {"HSE06": 4, "r²SCAN": 27}, "largest_force_ev_per_angstrom": 0.012, "relaxed_positions_of_atoms_that_moved_over_0.15_angstrom": {"La3": [3.49, 11.1, 6.78], "La5": [8.91, 8.81, 8.84], "La9": [9.43, 1.12, 6.74], "La12": [8.42, 9.08, 4.82], "La13": [1.68, 1.71, 4.49], "La19": [9.34, 4.23, 9.48], "O22": [8.79, 4.36, 6.35], "O26": [7.92, 2.56, 7.91], "O27": [1.02, 4.93, 11.84], "O28": [10.84, 5.83, 10.24], "O30": [4.81, 10.83, 8.97], "O33": [5.49, 11.91, 6.42], "O34": [8.27, -0.29, 8.38], "O36": [10.68, 2.79, 8.12], "O41": [8.65, 6.32, 8.18], "O42": [7.9, 11.21, 5.58], "O45": [10.39, 7.98, 2.59], "O49": [8.5, 0.51, 2.64], "O50": [10.39, 10.7, 7.51], "O51": [1.41, 3.86, 7.13], "O54": [10.79, 5.87, 1.14], "O59": [0.47, 1.43, 6.9], "O60": [7.28, 2.72, 5.29], "O64": [10.33, -0.58, 1.08], "O67": [7.28, 8.84, 7.11], "O82": [3.25, 1.7, 5.96], "O83": [9.05, 1.11, 10.51], "O85": [7.43, 10.32, 10.85], "Si99": [7.9, 0.17, 9.9], "Si104": [0.05, 6.26, 11.65], "Ni110": [6.7, 10.71, 7.13]}}, {"charge": "−3", "unpaired_electrons": 1, "carriers": "on or beside the defect", "lowest_of_the_charges_tried_at_fermi_levels": "above 4.68 eV", "formation_energy_in_r2scan_ev": 14.54, "correction_included_in_hse06_ev": 0.84, "bonds_of_the_added_Ni": "O at 1.86, O at 1.93, O at 1.99 Å", "atoms_with_most_spin": [{"atom": "Ni110", "spin": 0.95}], "unpaired_electrons_tried_in_either_method": [1, 3], "starts": {"HSE06": 1, "r²SCAN": 16}, "largest_force_ev_per_angstrom": 0.029, "relaxed_positions_of_atoms_that_moved_over_0.15_angstrom": {"La3": [3.67, 11.1, 6.78], "La5": [9.09, 9.11, 8.76], "La7": [3.03, 2.96, 10.58], "La8": [7.7, 4.88, 3.87], "La9": [9.35, 1.11, 6.72], "La10": [5.83, 7.11, 6.55], "La11": [9.02, 8.65, 0.62], "La14": [5.62, 8.85, 10.11], "La15": [0.65, 5.21, 5.13], "La17": [8.18, 2.21, 0.85], "La20": [11.42, 0.58, 11.09], "O21": [3.64, 5.48, 2.54], "O22": [8.76, 4.47, 6.23], "O24": [2.57, 4.04, 4.53], "O25": [10.3, 10.62, 3.93], "O27": [0.96, 5.14, 11.99], "O28": [10.8, 5.97, 10.32], "O29": [3.4, 9.53, 11.18], "O32": [3.45, 4.75, 9.18], "O33": [5.69, 11.81, 6.43], "O34": [8.55, -0.11, 8.5], "O36": [10.66, 2.79, 8.06], "O41": [8.71, 6.15, 8.34], "O42": [8.01, 11.02, 5.51], "O43": [10.49, 9.68, 10.54], "O44": [6.29, 7.66, 4.17], "O47": [5.36, 7.76, 1.51], "O49": [8.55, 0.4, 2.58], "O50": [10.46, 10.67, 7.42], "O51": [1.39, 3.85, 7.11], "O55": [1.47, 11.18, 11.58], "O57": [4.21, 11.04, 4.18], "O59": [0.51, 1.42, 6.88], "O60": [7.36, 2.64, 5.37], "O64": [10.46, -0.78, 1.13], "O67": [6.86, 8.77, 7.96], "O68": [8.25, 6.94, 5.86], "O69": [10.99, 1.31, 2.57], "O71": [10.58, 3.07, 11.73], "O72": [5.15, 4.66, 4.63], "O74": [6.53, 3.96, 2.07], "O75": [3.94, 6.62, 11.07], "O78": [5.11, 6.84, 8.84], "O79": [3.73, 8.65, 6.84], "O80": [7.43, 7.63, 11.02], "O83": [9.07, 1.1, 10.77], "O84": [4.17, 2.91, 2.89], "O85": [7.51, 10.28, 10.79], "O89": [10.14, 5.55, 3.81], "Si91": [9.07, 5.96, 6.82], "Si94": [0.35, 11.33, 7.26], "Si96": [6.56, 7.8, 2.58], "Si99": [8.0, 0.19, 9.98], "Si101": [3.75, 6.29, 9.51], "Si102": [0.56, 2.74, 7.93], "Si107": [3.92, 4.38, 3.65], "Si108": [3.06, 11.0, 11.77], "Ni110": [6.75, 10.26, 6.86]}}]}